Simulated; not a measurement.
{"formula": "BaFe2OS2", "space_group": "Pmmn", "property": "lattice thermal conductivity", "of": {"temperature_K": 600}, "method": {"name": "the phonons' Boltzmann equation with three-phonon, four-phonon and isotope scattering but none by spins, and wave-like tunnelling between branches, on forces from r²SCAN", "program": "The DFT code, phono3py 4.13 and FourPhonon 1.3, with our own scripts for the force constants", "known_error": "In our tests near 300 K, some in PBEsol, crystals that were too anharmonic for this method or had imaginary modes came out at 0.3 to 4 times the measured value."}, "notes": ["The crystal is taken as perfectly ordered, and any mixing of its elements on one kind of site, as in a solid solution, would usually lower the conductivity, and greatly if their masses differ widely.", "Wavevectors q are in the reciprocal axes of the conventional cell.", "The remaining notes are on the crystal's structure and ground state.", "r²SCAN can choose the wrong magnetic order, or give one to a crystal that really has none.", "r²SCAN puts the magnetic metals Cr, Fe and Co too low in energy beside many of their compounds, so this crystal's energy above the hull may be too high."], "caution": "Some of these results are doubtful; see the notes after them.", "structure": {"origin_choice": 2, "cell": {"a": 3.956, "b": 9.447, "c": 6.528}, "sites": [["Ba", "2a", 0.25, 0.25, 0.011], ["Fe", "4e", 0.25, 0.5729, 0.3872], ["O", "2b", 0.25, 0.75, 0.2607], ["S", "4e", 0.25, 0.5405, 0.7374]], "relaxed_in": "r²SCAN", "starting_structure": "a calculated one from the Materials Project"}, "values": {"conductivity_W_per_m_K": null}, "ground_state": {"method": "r²SCAN", "program": "dft", "energy_above_hull_meV_per_atom": 16, "magnetic_order": "antiferromagnetic"}, "notes_on_the_results": {"notes": ["The conductivity isn't settled, since in displacements as large as thermal motion's at 600 K the cubic forces are 33.6% of the harmonic ones, and we trust force constants of the lattice at rest only up to 30%. Its phonons' widths are on average 4.5% of their frequencies. The fitted force constants give no imaginary phonon.", "The solution itself came to 2.08 W/(m K), as a mean over directions. That and the figures below may be far off, and count as no values. In our tests, crystals that were too anharmonic mostly came out at 0.4 to 0.9 times their measured conductivities, but CuI at 4 times. The force constants were fitted to the forces in 58 randomly displaced supercells, with Born charges found by perturbation theory with PBEsol+U, on the crystal as relaxed in that, with a U of 3.5 eV on Fe.", "By direction, the solution came to 2.62 W/(m K) along a, 1.92 along b and 1.68 along c.", "The forces are those of the antiferromagnetic state that was calculated, at 0 K. Its spins then have less symmetry than the crystal, so the fit averages the force constants over their domains, and misses the harmonic forces by 2.8%. Heat that the spins carry is left out, and so is their scattering of phonons. That scattering would lower the lattice's part, above all where the spins are disordered. In our test at 300 K, MnF₂, MnO and MnTe, and NiO and Fe₂O₃ with a U, came out at 0.7 to 1.4 times their measured conductivities, but Cr₂O₃ at 3.4 times.", "The heat capacity is 1.98 MJ/(m³ K). In displacements as large as classical thermal motion's, the cubic forces are 34% of the harmonic ones. The strongest bonds set that figure, which says little of a loosely held atom. Over all the modes, most of which carry little heat, the phonons' widths are on average 4.5% of their frequencies. Four-phonon collisions make 13% of the scattering of those that carry the heat.", "Half of the heat is carried by phonons below 45 cm⁻¹, and nine tenths below 110, in a spectrum that reaches 650 and whose widest gap runs from 452 to 598. Half is carried by free paths of over 22 nm, in modes that hold 0.80% of the heat capacity. Half is carried by phonons that are faster than 2.3 km/s, and half by those that live longer than 7.3 ps. These medians follow whichever modes still carry the heat, so more scattering can raise them.", "By frequency, in steps of 20 cm⁻¹ from zero, the shares of the heat are 8, 37, 21, 15, 7, 4, 2 and 2%, with 4% above 160. By branch, counted from the lowest at each wavevector, the first 6 carry 26, 22, 24, 5, 7 and 2%, and the other 30 together 15%.", "These are the 8 modes with the largest shares of the heat on this mesh of 675 wavevectors, each with its number of equivalent wavevectors, its frequency, speed and lifetime, and their joint share: branch 3 at q = (1/15, 0, 0), ×2, 27 cm⁻¹, 4.7 km/s, 33 ps, 3.2%; branch 3 at q = (0, 0, 1/9), ×2, 24 cm⁻¹, 4.2 km/s, 39 ps, 3.1%; branch 2 at q = (1/15, 0, 1/9), ×4, 22 cm⁻¹, 2.7 km/s, 49 ps, 2.8%; branch 1 at q = (1/15, 1/5, 0), ×4, 23 cm⁻¹, 2.4 km/s, 50 ps, 2.6%; branch 3 at q = (0, 1/5, 0), ×2, 30 cm⁻¹, 4.2 km/s, 25 ps, 2.6%; branch 1 at q = (0, 1/5, 1/9), ×4, 19 cm⁻¹, 2.0 km/s, 60 ps, 2.2%; branch 3 at q = (0, 1/5, 1/9), ×4, 40 cm⁻¹, 4.2 km/s, 13 ps, 2.1%; branch 2 at q = (1/15, 1/5, 1/9), ×8, 29 cm⁻¹, 2.5 km/s, 20 ps, 1.9%. The modes nearest Γ also stand for the longer waves that the mesh misses, so their shares, and those of the lowest frequencies, depend on the mesh.", "It would be 15% higher without four-phonon scattering, the same with one isotope of each element, and 1% lower by relaxation times, which treat every collision as resisting the flow. Tunnelling between modes gives 8% of it, or 0.16 W/(m K), which is left out of the shares of the heat above. Our own correction for the longest sound waves, which phono3py's mesh samples poorly, gives 13% of the conductivity. In grains of 100 nm, whose walls scatter every phonon, it is 1.56 W/(m K), or 75% as much. That includes 0.16 W/(m K) of tunnelling, which was calculated again with the walls' scattering added to the modes' widths. Of the heat in those grains, tunnelling aside, half is carried below 56 cm⁻¹ and nine tenths below 126, and the lowest three branches carry 64%. With tunnelling, the conductivity within such a grain is 2.05 W/(m K) along a, 1.41 along b and 1.23 along c. Tunnelling isn't calculated again for the mean values without four-phonon scattering and with one isotope of each element, but is held at 0.16 W/(m K).", "By the fitted force constants, the lowest optical mode at Γ is 68 cm⁻¹, moving the atoms mostly along c, with 85% of its kinetic energy on Ba; and the lowest mode of the waves that double the cell, at q = (0, 1/2, 0), is 41 cm⁻¹, moving the atoms mostly along c, with 49% of its kinetic energy on Ba, 31% on Fe and 16% on S. A mode can be low because its atoms are heavy, so these shares needn't show which atom is held most loosely.", "At 600 K its phonons are strongly damped. Heat then also shifts their frequencies, which is left out, and can change the value by a third or more.", "A separate calculation of its harmonic spectrum, by frozen waves, found no imaginary mode at its own wavevectors.", "The remaining notes are on the crystal's structure and ground state.", "In its magnetic order, a distortion strains the crystal by up to 0.8% and shifts atoms by up to 0.04 Å, which is averaged out in the structure that is given.", "Without a U, the gap in r²SCAN of a compound with moments on an open d shell can be several times too narrow."]}, "run_times": {"this_property": ["Drawing of randomly displaced supercells: 2 s on 4 vCPUs (Intel Xeon).", "r²SCAN single point, 62 runs (spin-polarised): from 56 s (96 atoms, 3 k-points) to 7.2 min (120 atoms, 9 k-points) on 16 vCPUs (AMD EPYC), summing to 2.7 h.", "PBEsol+U single point, 4 runs (24 atoms, spin-polarised): from 10 s (12 k-points, light settings) to 21 s (24 k-points) on 4 vCPUs (AMD EPYC), summing to 66 s.", "PBEsol+U single point (24 atoms, 72 k-points, spin-polarised): 25 s on 16 vCPUs (AMD EPYC).", "PBEsol+U search for the lowest filling of the orbitals, 2 runs (24 atoms, 6 k-points, spin-polarised, light settings): 15 to 60 s each on 4 vCPUs (AMD EPYC).", "PBEsol+U relaxation (24 atoms, 24 k-points, spin-polarised, 7 steps): 21 s on 16 vCPUs (AMD EPYC).", "PBEsol+U single point with band energies, 3 runs (24 atoms, 72 k-points, spin-polarised): from 33 s (bands at 34 k-points) to 52 s (bands at 71 k-points) on 16 vCPUs (AMD EPYC), summing to 2.0 min.", "PBEsol+U DFPT permittivity and Born charges with their ground state (24 atoms, 36 k-points, 144-point k-mesh for the field's response in a reduced basis, spin-polarised): 11 min on 16 vCPUs (AMD EPYC).", "phono3py and FourPhonon, phonon Boltzmann transport with three-phonon scattering and randomly sampled four-phonon processes, after a fit of force constants to given forces (12 atoms, 675 three-phonon q-points): 3.1 min on 16 vCPUs (Intel Xeon).", "Together these used 48 vCPU-hours."]}}